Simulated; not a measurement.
{"formula": "Zr3Zn4", "space_group": "I4/mmm", "property": "plasma frequency and Fermi velocity", "method": {"name": "r²SCAN", "program": "The DFT code and BoltzTraP2 26.3.1", "known_error": "In our tests on 28 metals, its plasma frequencies missed the measured ones by 13% in the median and were mostly too high, most of all in the magnets Fe and FeSn, at 1.7 and 2.6 times the measured."}, "notes": ["BoltzTraP2 interpolated the bands from 416 irreducible k-points. The sums over the Fermi surface are at 300 K, without spin–orbit coupling. The plasma frequency is Drude's, unscreened. All electrons are taken to have one mean free path λ, which isn't calculated. Correlations that make electrons heavier are left out."], "values": {"plasma_frequency_eV": 4.35, "rms_fermi_velocity_1e5_m_per_s": 4.82, "resistivity_times_mean_free_path_1e-16_ohm_m2": 13.7, "lowest_plasma_frequency_eV": 2.62, "highest_plasma_frequency_eV": 5.0, "resistivity_times_mean_free_path_along_best_axis_1e-16_ohm_m2": 10.1, "resistivity_times_mean_free_path_along_worst_axis_1e-16_ohm_m2": 49.1}, "structure": {"cell": {"a": 3.051, "c": 26.763}, "sites": [["Zr", "2a", 0, 0, 0], ["Zr", "4e", 0, 0, 0.2939], ["Zn", "4e", 0, 0, 0.1289], ["Zn", "4e", 0, 0, 0.4264]], "relaxed_in": "r²SCAN", "starting_structure": "a calculated one from the Alexandria database"}, "ground_state": {"method": "r²SCAN", "program": "dft", "energy_above_hull_meV_per_atom": 133, "magnetic_order": "none"}, "notes_on_the_results": {"notes": ["The plasma frequency is 5.00 eV in the ab plane and 2.62 along c, with a root mean square of 4.35. On their own k-mesh, these sums have 0.56 states per eV and atom at the Fermi level.", "The resistivity times λ is 10.1 × 10⁻¹⁶ Ω m² in the ab plane and 49.1 along c, with a harmonic mean of 13.7."]}, "run_times": {"this_property": ["r²SCAN single point with band energies, 2 runs (7 atoms, 324 k-points): 16 s (bands at 72 k-points) and 25 s (bands at 198 k-points) on 4 vCPUs (Intel Xeon).", "r²SCAN single point with band energies, 3 runs (7 atoms, 324 k-points): from 15 s to 25 s (both of those: bands at 320 k-points) on 16 vCPUs (Intel Xeon), summing to 59 s.", "BoltzTraP2, band interpolation and Boltzmann transport, 3 runs (7 atoms, 7 bands): from 5 s (72 irreducible k-points) to 9 s (416 irreducible k-points) on 4 vCPUs (AMD EPYC), summing to 20 s.", "Together these used 20 vCPU-minutes."]}}